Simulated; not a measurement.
{"material": "amorphous C₉₂H₈ at 3.156 g/cm³", "nominal_atomic_percent": {"C": 92.0, "H": 8.0}, "how_its_cells_were_made": "Learned potentials (NEPs) cooled 6 melts of about 105 atoms (starting temperature 4000 K) at 8.8 to 560 K/ps, at the stated density. Of several coolings of each, the amorphous one of lowest energy was annealed by the learned potential PET-MAD. The amorphous ones were 5 from NEP89. VASP, in r²SCAN+rVV10 without spin, then relaxed each glass's atoms at 0 K. Springs hindered gas molecules from forming while it was hot. The density is an input. So fast a quench leaves far more dangling bonds than a real film has, and the composition may really crystallise or unmix.", "remarks": ["Some of these results are doubtful; see the notes after them."], "cell": "Number 4 of 5. One cell's values scatter about the glass's.", "atoms_in_the_cell": {"C": 100, "H": 10}, "structure": {"method": "A learned potential's quench, last relaxed in r²SCAN+rVV10 by our DFT code.", "cubic_cell_side_angstrom": 8.605, "positions_angstrom": {"C": [[3.97, 1.53, 5.22], [3.43, 4.89, 3.33], [3.26, 6.6, 8.17], [0.73, 0.39, 6.68], [8.0, 2.28, 3.46], [1.3, 1.47, 2.16], [5.27, 3.23, 2.54], [1.31, 2.66, 1.1], [8.55, 8.51, 4.05], [2.42, 4.04, 3.04], [3.55, 0.69, 8.24], [5.91, 0.11, 7.2], [3.0, 1.94, 7.64], [6.19, 5.3, 1.58], [4.73, 5.59, 1.34], [5.49, 7.59, 6.2], [5.66, 1.56, 0.82], [3.62, 7.22, 4.55], [7.47, 0.45, 1.89], [8.51, 6.22, 4.91], [5.92, 6.75, 3.68], [7.14, 2.03, 7.21], [7.31, 3.26, 4.48], [2.91, 1.57, 6.13], [6.37, 5.38, 5.75], [5.09, 5.05, 6.64], [4.8, 3.21, 3.92], [7.77, 1.22, 8.24], [6.53, 3.99, 2.38], [1.68, 0.84, 5.68], [2.28, 6.9, 4.28], [7.42, 3.43, 7.18], [7.05, 6.11, 7.89], [4.94, 3.88, 7.54], [7.52, 7.36, 8.58], [6.71, 7.75, 1.3], [2.46, 4.24, 7.49], [8.19, 8.32, 6.43], [1.64, 4.02, 1.82], [7.86, 7.66, 5.12], [7.61, 2.88, 2.04], [5.89, 2.85, 4.86], [0.4, 0.24, 1.79], [5.05, 0.49, 8.56], [8.32, 5.46, 3.6], [0.37, 5.93, 1.14], [6.15, 1.37, 6.57], [4.48, 7.09, 3.33], [1.07, 0.81, 4.46], [0.77, 3.19, 6.01], [8.02, 3.78, 5.72], [1.16, 3.46, 7.45], [8.29, 6.41, 2.45], [2.21, 2.93, 3.96], [7.44, 0.83, 3.45], [2.2, 5.48, 8.29], [4.05, 4.77, 5.69], [1.77, 6.77, 6.47], [0.42, 7.12, 0.14], [1.05, 1.97, 3.54], [3.07, 7.34, 0.81], [7.04, 4.53, 3.67], [3.6, 2.2, 3.9], [1.53, 2.22, 8.24], [6.82, 4.97, 0.29], [8.56, 4.19, 7.85], [5.35, 7.87, 0.65], [8.34, 5.52, 7.2], [6.78, 6.6, 2.27], [4.49, 4.62, 4.31], [0.17, 3.56, 1.48], [2.68, 0.96, 1.94], [4.05, 7.38, 5.84], [3.73, 1.56, 2.52], [0.99, 6.29, 7.59], [2.8, 4.33, 6.04], [3.62, 3.33, 7.98], [4.5, 6.77, 0.47], [7.88, 5.25, 5.85], [4.97, 1.92, 1.92], [2.58, 6.47, 1.87], [5.92, 5.36, 4.31], [8.28, 4.64, 0.59], [1.98, 3.5, 5.3], [3.08, 7.07, 6.8], [1.9, 7.28, 2.94], [2.65, 0.12, 0.72], [6.13, 0.53, 4.23], [0.48, 7.7, 2.82], [1.05, 8.5, 0.47], [7.3, 8.46, 7.65], [1.77, 5.38, 1.16], [6.26, 3.82, 8.06], [6.34, 7.77, 4.82], [0.66, 0.99, 8.06], [7.15, 1.63, 1.04], [1.35, 6.55, 5.2], [5.53, 1.52, 5.29], [3.84, 5.98, 2.49], [5.93, 6.28, 6.81]], "H": [[3.61, 3.27, 0.47], [4.29, 4.76, 0.82], [4.5, 3.75, 2.0], [2.44, 8.24, 2.87], [0.48, 2.17, 5.92], [5.69, 3.39, 5.76], [0.58, 4.81, 3.59], [3.41, 8.6, 7.44], [5.36, 0.48, 3.48], [4.45, 7.99, 2.71]]}}, "density": {"method": "It's an input.", "g_per_cm3": 3.16}, "pressure": {"method": "The static pressure at that density, in r²SCAN+rVV10 by our DFT code.", "known_error": "It was within 1.5 GPa of VASP's in 19 films. It depends on the quench, and isn't a prediction of a deposited film's stress.", "caution": "Some of these results are doubtful; see the notes after them.", "gpa": 19.4, "notes_on_the_results": {"caution": ["At this density the quenched network is strongly compressed, so the values below aren't those of a film that is free of stress."]}}, "thermal_conductivity": {"method": "Calculated by the harmonic theory of Allen and Feldman, in r²SCAN+rVV10 without spin, by our plane-wave PAW DFT code. That relaxed the cell's atoms again at its volume, to 0.003 eV/Å, and found its force constants by perturbation theory, at 500 eV and the k-point (¼, ¼, ¼). They were interpolated to 4×4×4 wavevectors. The long-ranged forces of the Born charges are left out in this cell, where the filled and empty levels at that k-point, which may be a defect's, lie within 0.5 eV, and the levels there are smeared by 0.05 eV. A mode's diffusivity sums its couplings to the others by the heat flux, and we gave that sum's delta function a Gaussian's standard deviation of 3 meV, which is four spacings of the lower half of the modes. The modes have Bose–Einstein statistics, and the structure is frozen at every temperature. Anharmonicity, the long free paths of sound waves, any electrons' heat and a film's interfaces are left out.", "known_error": "It failed its check, and can read far too low. For 17 films of silicon nitride, silicon and carbon at room temperature, it gave a median 0.7 of the measured value, and 0.4 to 1.0 for eight in ten. It told them apart no better than one constant does. Hydrogenated silicon came out at a third of the measured value, and a bulk diamond-like carbon at under a tenth. Three carbon films read 0.8 to 1.5 at room temperature, and 0.4 to 0.9 at 100 K.", "cautions": ["Some of these results are doubtful; see the notes after them."], "at_300_k_w_per_m_k": 2.33, "along_x_y_and_z_at_300_k_w_per_m_k": [2.51, 2.02, 2.47], "by_temperature_w_per_m_k": {"100 K": 0.472, "150 K": 0.944, "200 K": 1.44, "250 K": 1.92, "300 K": 2.33, "400 K": 2.98, "500 K": 3.42, "600 K": 3.72}, "notes_on_the_results": {"cautions": ["In this cell, halving or doubling the Gaussian changes the value at 300 K by 19%.", "In this cell, halving or doubling the Gaussian changes the value at 100 K by 56%."]}}, "notes_on_the_results": {"remarks": ["1 of the 6 melts ended with crystallites or stacked layers, and is left out."]}, "run_times": ["r²SCAN+rVV10 relaxation, perturbation theory and Allen–Feldman sums in our DFT code (110 atoms): 322 s on 16 vCPUs (AMD EPYC)."]}